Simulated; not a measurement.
{"formula": "Li2AgSn", "space_group": "Fm-3m", "property": "Bader charges", "method": {"name": "r²SCAN, with Bader's analysis of the density", "program": "our DFT code", "known_error": "In our tests on over 100 crystals, our DFT code's and VASP's mean charges of an element differed by 0.01 e in the median, and by about 0.3 e at most, in perchlorates, where our DFT code's match a calculation with all the electrons."}, "notes": ["A Bader charge is not an oxidation state: in a salt it's usually smaller, and in an alloy it also counts how the atoms share the space.", "Our own script averages the atoms' charges, and gives any maximum of the density on a bond between two like atoms of a non-metal or metalloid to those atoms.", "Electrons between the atoms, as in an electride, count as an atom's unless the density has a maximum there.", "The values leave out spin–orbit coupling.", "The remaining notes are on the crystal's structure and ground state.", "A real form can lie above another if it is made at high pressure or temperature. DFT can also misrank two forms, as r²SCAN puts rutile above anatase, and hcp Co above bcc."], "structure": {"cell": {"a": 6.48}, "sites": [["Li", "8c", 0.25, 0.25, 0.25], ["Ag", "4a", 0, 0, 0], ["Sn", "4b", 0.5, 0.5, 0.5]], "relaxed_in": "r²SCAN", "starting_structure": "a calculated one from the Materials Project"}, "values": {"mean_charges_e": {"Li": 0.85, "Ag": -0.71, "Sn": -0.98}, "mean_basin_volumes_Å3": {"Li": 3.5, "Ag": 26.6, "Sn": 34.5}}, "ground_state": {"method": "r²SCAN", "program": "our DFT code", "energy_above_hull_meV_per_atom": 88, "magnetic_order": "none"}, "notes_on_the_results": {"notes": ["The remaining notes are on the crystal's structure and ground state.", "The crystal lies 88 meV per atom above another structure of this formula, a measured one (COD 1509448) in space group F-43m."]}, "run_times": {"this_property": ["Our DFT code, r²SCAN single point with Bader charges (4 atoms, 15×15×15 k-mesh): 6 s on 4 vCPUs (AMD EPYC)."]}}